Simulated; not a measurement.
{"film": "amorphous In–Ga–Zn oxide (In:Ga:Zn = 10:1:1)", "defect": "an added water molecule", "series": "Water molecules in amorphous In–Ga–Zn oxide (In:Ga:Zn = 10:1:1), from site to site", "method": "Plane-wave PAW DFT in our DFT code, at the one k-point (¼, ¼, ¼) and at the film's own fixed lattice. r²SCAN found the structures, with the middle of a smooth cutoff at 330 eV in the searches and then at 540 eV. HSE06, DD-PBE0 and HISS are single points at those structures, at 510 eV. DD-PBE0 has 1/ε∞ = 0.25 of exact exchange, by the film's calculated ε∞, and HISS is a double range-separated hybrid. An even number of electrons was relaxed without spin, and then tested for a lower magnetic state in r²SCAN, but not in the hybrids. \"HSE06, relaxed\" is no single point, but has each structure converged again in HSE06. At each charge DFT relaxed starting structures about the site. Where a first round of those gave a form of the wanted sort, with an even number of electrons, a learned potential proposed more. The lowest form of that sort was taken, which needn't be the lowest in the cell. Where hops were searched, it then settled, step by step, into any lower minimum that it reaches with its charge kept, either over less than 0.2 eV or, if that minimum is no hop away, by a way no higher than its lowest hop. The film wasn't annealed about it. Only the neutral molecule was searched, whole or split into two hydroxyls. For those, each H in turn was also tried on every O within 6 Å of the chosen one, so they needn't be neighbours. The first starts lay within about 3.5 Å of the chosen O, and were followed wherever they relaxed to. No dispersion correction was added, which would lower a molecule's energy in the film. Its turning and rattling are treated as harmonic vibrations, which is crude in a wide void. A formation energy counts from the free molecule at rest. The edges are from a 2×2×2 mesh through Γ. Electrons that spread over more than a quarter of the atoms are the band's, and give no value. Atoms' charges and spins, lengths and harmonic wavenumbers are r²SCAN's, the last with all but the defect's own atoms held. A free energy adds the ideal gases, those atoms' modes and an O₂'s spin states, less the chosen O's three modes for each O of the film that those atoms include or replace, and no other change in the film's vibrations or edges. To see whether the glass itself had relaxed, each of r²SCAN's forms was undone and relaxed, which can miss a gain. A form one hop away wasn't, and may include one. It's the end of a hop that was recorded, and others may end lower. In, Ga and Zn count as bonded to O, F or N within 2.65, 2.35 and 2.5 Å, and to Cl within 0.35 more. Two anions are bonded within 2.1 Å, or 2.3 with Cl. A metal's count of O leaves out an added O₂. Its bond to O is broken or made if it passes that length by 0.15 Å on both sides. Coordinates are in Å from the middle of the defect's anions, or from the O that has most of a lone hole, as are a form's distances to the chosen site and to other forms. The film's change leaves out any atom that is added or taken out, with its bonds.", "film's_making": "The film is modelled by 7 cubic, periodic and stoichiometric cells of 177 atoms, with no surface and no hydrogen of their own. A learned potential cooled each from a melt, at 30 K/ps from 1,900 to 700 K, at no pressure. Most compositions were cooled more slowly, but those like this one then tend to crystallise. 1 more of this film's cells was dropped for beginning to crystallise. r²SCAN relaxed the cells to zero pressure, though a cube keeps a shear stress of about 1 GPa, and aged them: it put a vacancy (neutral, and +2) or a proton at each O, or a hydride beside each metal atom, relaxed, undid that and relaxed again, and kept any form that was over 0.04 eV lower with no O–O or metal–metal bond. A wider search can still find lower ones. A sputtered or ALD film isn't made so, and its structure may differ.", "known_errors": "At 30 sites of ten such defects in three compositions, r²SCAN's search was repeated with up to twice the starts and other random shakes. Of their 55 forms, 51 kept their energy within 0.05 eV. The other four differed by 0.3 to 0.5 eV (20 to 35% of r²SCAN's mean gap), two each way, so a search can miss a lower form. In cells four times as large, relaxed again in r²SCAN at the lower cutoff and with no new search, 55 formation energies moved by 0.13 eV, and 39 levels by 0.12 (root mean squares; both about 9% of that gap). Those of charged added O, of two holes and of two trapped electrons moved by up to 0.5. At the same structures, 16 r²SCAN levels differed in VASP by 0.04 eV, and 47 formation energies by 0.08 (root mean squares; 3 and 6% of that gap).", "lab_check": "No energy or level of this defect in an amorphous film was compared with a measurement, so those and their trends with composition are unchecked. In crystals, the enthalpies of making Zn(OH)₂, GaOOH and In(OH)₃ from their metals' oxides and water vapour were compared with measured ones, at 298 K and with r²SCAN's harmonic modes. HSE06's were 20% off (0.14 eV for each H₂O; a root mean square), within our bar of 0.2 eV, DD-PBE0's 19%, HISS's 18% and r²SCAN's 6%. HSE06's changes between metals were off by 97% of the measured changes (0.2 eV), which misses our bar of 50%, mostly as it binds GaOOH's water too weakly. The other hybrids' were about as far off, and r²SCAN's by 25%.", "cell": {"atoms": "In60 Ga6 Zn6 O105", "side_Å": 13.31, "film's_density_g/cm³": 6.57}, "site": "cell 6, site 116, an O that was chosen beside its cell's widest void", "cell's_gap_eV": {"r²SCAN": 1.04, "HSE06": 2.03, "DD-PBE0": 2.72, "HISS": 2.94, "HSE06, relaxed": 2.1}, "charges": [{"charge": "0", "starting_structures": "176", "it_is": "two hydroxyls", "its_anions": [{"atom": "O", "its_metals_(and_how_many_O_each_has)": "In at 2.12 Å (5 O), In at 2.14 Å (6 O)", "Bader_charge_e": -1.27}, {"atom": "O", "its_metals_(and_how_many_O_each_has)": "In at 2.12 Å (6 O), In at 2.18 Å (6 O)", "Bader_charge_e": -1.27}], "hydrogen": [{"nearest_O_Å": 0.987, "next_O_Å": 1.83, "between_those_O_Å": 2.79, "nearest_O's_metals": "In at 2.12 Å (6 O), In at 2.18 Å (6 O)", "other_H_Å": 4.603, "Bader_charge_e": 0.62}, {"nearest_O_Å": 0.978, "next_O_Å": 2.0, "between_those_O_Å": 2.92, "nearest_O's_metals": "In at 2.12 Å (5 O), In at 2.14 Å (6 O)", "other_H_Å": 4.603, "Bader_charge_e": 0.61}], "from_the_chosen_site_Å": 2.79, "film's_change": {"furthest_move": "In by 1.19 Å", "move_over_0.5_Å": "1 In and 5 O", "bonds_broken": "3 In–O and 1 Zn–O", "bonds_made": "3 In–O and 1 Zn–O"}, "atoms_within_3.5_Å_xyz": "In 1.42 -0.24 -0.10; O -0.19 -0.65 -1.46; O 0.19 0.65 1.46; In -1.83 0.89 0.84; H -0.25 -1.61 -1.64; H 0.65 1.50 1.64; O 0.71 -2.18 0.72; O 1.57 1.44 -1.44; O -0.90 2.60 -0.41; O -2.05 -1.10 1.71; O -3.04 0.32 -0.76; O 2.65 -0.35 1.69; In -1.27 -2.81 0.82; In 0.66 0.33 -3.14; In 1.13 -1.58 2.68; O 2.97 -1.33 -1.21", "its_own_atoms'_wavenumbers_cm⁻¹": [3504, 3314, 1037, 1010, 929, 783, 470, 441, 426, 356, 250, 194], "formation_energy_eV": {"r²SCAN": -1.6, "HSE06": -1.2, "DD-PBE0": -1.23, "HISS": -1.29, "HSE06, relaxed": -1.21}, "to_add_for_a_free_energy_eV": {"against": "0.01 bar of H₂O"}, "lowest_form_of_the_other_sort": {"it_is": "a whole molecule", "its_anions": [{"atom": "O", "its_metals_(and_how_many_O_each_has)": "In at 2.23 Å (6 O)", "Bader_charge_e": -1.3}], "hydrogen": [{"nearest_O_Å": 1.009, "next_O_Å": 1.62, "between_those_O_Å": 2.61, "nearest_O's_metals": "In at 2.23 Å (6 O)", "other_H_Å": 1.665, "Bader_charge_e": 0.65}, {"nearest_O_Å": 0.997, "next_O_Å": 1.69, "between_those_O_Å": 2.63, "nearest_O's_metals": "In at 2.23 Å (6 O)", "other_H_Å": 1.665, "Bader_charge_e": 0.63}], "from_the_chosen_site_Å": 2.28, "film's_change": {"furthest_move": "O by 0.70 Å", "move_over_0.5_Å": "1 O and 1 In", "bonds_made": "1 In–O"}, "its_own_atoms'_wavenumbers_cm⁻¹": [3079, 2846, 1558, 1024, 896, 793, 342, 244, 217], "formation_energy_eV": {"r²SCAN": -0.83, "HSE06": -0.48, "DD-PBE0": -0.5, "HISS": -0.55, "HSE06, relaxed": -0.47}, "to_add_for_a_free_energy_eV": {"against": "0.01 bar of H₂O", "100 °C": 0.83}}}], "two_hydroxyls_over_the_whole_molecule_eV": {"r²SCAN": -0.77, "HSE06": -0.73, "DD-PBE0": -0.73, "HISS": -0.74, "HSE06, relaxed": -0.74}, "note_on_the_runs": "A run of rough relaxations has up to four, with the time of all and the steps of the longest.", "run_times": ["rough r²SCAN relaxations of a search, in our DFT code, 48 runs (177 to 180 atoms): 162 to 2,596 s each on 4 vCPUs (AMD EPYC, Intel Xeon).", "relaxations with a learned potential, and not DFT (180 atoms): 7 s on one shared H100.", "r²SCAN relaxation and single point, in our DFT code, 2 runs (180 atoms): 235 to 244 s each on 8 vCPUs (AMD EPYC).", "single points in HSE06, DD-PBE0, HISS, with the search for lower states, in our DFT code, 2 runs (180 atoms): 45 to 59 s each on one H100.", "HSE06 relaxation and single point, in our DFT code, 2 runs (180 atoms): 27 to 28 s each on one H100.", "r²SCAN force constants by finite differences, in our DFT code, 3 runs (177 to 180 atoms): 532 to 979 s each on 8 vCPUs (AMD EPYC, AMD EPYC 9755).", "the molecule H₂O in each method, with its modes, in our DFT code (3 atoms): 188 s on 8 vCPUs (AMD EPYC).", "rough r²SCAN relaxations of a search, in our DFT code (177 atoms): 35 s on 8 vCPUs (AMD EPYC).", "r²SCAN relaxation and single point, in our DFT code (177 atoms): 12 s on one H200.", "single points in HSE06, DD-PBE0, HISS, with the search for lower states, in our DFT code (177 atoms): 38 s on one H200.", "HSE06 relaxation and single point, in our DFT code (177 atoms): 21 s on one H200.", "single points in r²SCAN, HSE06, DD-PBE0, HISS, with the search for lower states, in our DFT code (177 atoms): 131 s on one H200.", "single points in HSE06, with the search for lower states, in our DFT code (177 atoms): 39 s on one H200."]}